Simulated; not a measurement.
{"formula": "RbSb2Se4", "space_group": "P-1", "property": "band gap under pressure", "method": {"name": "r²SCAN+rVV10, from cells of slightly less and more volume with the shape and atoms relaxed, at 0 K", "program": "dft", "known_error": "In our tests of r²SCAN on nine mostly stiff crystals without moments, the gap's dE/d ln V was on average 1.0 eV from the measured one and its dE/dP 7 meV per GPa, though a soft crystal's error per GPa can be many times that."}, "notes": ["The slopes leave out spin–orbit coupling, which can change them.", "The remaining notes are on the crystal's structure and ground state.", "The gap in r²SCAN+rVV10 is typically 20 to 30% too narrow, by our tests."], "caution": "Some of these results are doubtful; see the notes after them.", "structure": {"cell": {"a": 6.486, "b": 7.04, "c": 9.636, "alpha": 80.87, "beta": 85.76, "gamma": 74.5}, "sites": [["Rb", "2i", 0.1759, 0.183, 0.0618], ["Sb", "2i", 0.1595, 0.1858, 0.5436], ["Sb", "2i", 0.439, 0.5999, 0.6678], ["Se", "2i", 0.0871, 0.4881, 0.7148], ["Se", "2i", 0.2182, 0.8527, 0.3847], ["Se", "2i", 0.3232, 0.9335, 0.771], ["Se", "2i", 0.3926, 0.5944, 0.0847]], "relaxed_in": "r²SCAN+rVV10", "starting_structure": "a calculated one from the Materials Project"}, "values": {"gap_slope_with_pressure_meV_per_GPa": -73.9, "gap_slope_with_log_volume_eV": 1.49, "least_direct_gap_slope_with_log_volume_eV": null, "hydrostatic_bulk_modulus_GPa": 20.1}, "ground_state": {"method": "r²SCAN+rVV10", "program": "dft", "energy_above_hull_meV_per_atom": 0, "band_gap_eV": 1.21, "band_gap_with_spin_orbit_eV": 1.2, "magnetic_order": "none"}, "notes_on_the_results": {"notes": ["With 2% less and more volume (steps of 0.02 in ln V), and the shape and atoms relaxed, the pressure changes by +0.44 and −0.36 GPa, which is a bulk modulus of 20.1 GPa. Each 1% of volume changes a by 0.66%, b by 0.02% and c by 0.23%, and the angles too.", "The r²SCAN+rVV10 gap changes by −27 meV when squeezed and by +32 meV when stretched, so dE/d ln V is 1.49 eV and dE/dP is −73.9 meV per GPa.", "The least direct gap changes by −34 meV when squeezed and by +55 meV when stretched. Those make no single slope. The squeezed side alone gives a dE/d ln V of 1.70 eV and the stretched side 2.75, and neither counts as a result."]}, "run_times": {"this_property": ["r²SCAN+rVV10 relaxation in a fixed cell, 9 runs (14 atoms, 100 k-points): from 39 s (5 steps) to 86 s (7 steps) on 16 vCPUs (AMD EPYC), summing to 8.4 min.", "r²SCAN+rVV10 single point with band energies, 3 runs (14 atoms, 24 k-points): from 13 s (bands at 47 k-points) to 17 s (bands at 79 k-points) on 16 vCPUs (AMD EPYC), summing to 45 s.", "Together these used 2.4 vCPU-hours."]}}